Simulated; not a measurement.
{"formula": "Pd6Au3Ga", "space_group": "P2_1/m", "property": "relaxed structure and formation energy", "method": {"name": "r²SCAN", "program": "dft", "known_error": "On alloys and other crystals with few anions or none in our tests, it missed measured formation enthalpies by 0.05 eV per atom and volumes by 1.5% on average. Its competing phases and elements may have used any of our builds. Put on one zero, their energies agreed within 0.13 meV per atom in nine of ten, but about one magnetic run in fifty ended in another state."}, "notes": ["A learned potential took the relaxation's first steps, and DFT finished it. No distortion of lower symmetry was looked for, except any that an order of spins or orbitals brings, so the crystal may be unstable against one.", "The values with spin–orbit coupling rest on a further run, with no atom moved. All the others leave it out.", "The hull is built from a list of measured and predicted phases of these elements, in the same method. Most of those were relaxed by a learned potential and then loosely by DFT, which in a few left the potential's cell as it was.", "In our tests the cohesive energies of 22 transition metals missed by 0.4 eV per atom on average, and a compound carries its elements' errors in proportion.", "The states at the Fermi level are averaged over about 0.1 eV.", "A label such as Pd1 counts that element's sites, in the structure's order.", "The formation energy is relative to fcc Pd (ferromagnetic in r²SCAN, unlike the real metal; the moments lower that metal by about 10 meV per Pd atom), fcc Au and α-Ga.", "Our list of phases has no other structure of this formula, so none was compared."], "structure": {"cell": {"a": 8.472, "b": 4.101, "c": 9.018, "beta": 95.28}, "sites": [["Pd", "2e", 0.0455, 0.25, 0.3913], ["Pd", "2e", 0.1552, 0.25, 0.6894], ["Pd", "2e", 0.2171, 0.25, 0.9902], ["Pd", "2e", 0.4516, 0.25, 0.5987], ["Pd", "2e", 0.6546, 0.25, 0.2013], ["Pd", "2e", 0.8799, 0.25, 0.8276], ["Au", "2e", 0.343, 0.25, 0.29], ["Au", "2e", 0.5541, 0.25, 0.9035], ["Au", "2e", 0.7535, 0.25, 0.5084], ["Ga", "2e", 0.9353, 0.25, 0.1227]], "relaxed_in": "r²SCAN", "before_relaxation": {"source": "a calculated one from the Alexandria database", "space_group": "P2_1/m", "cell": {"a": 8.625, "b": 4.106, "c": 9.101, "beta": 94.63}, "sites": [["Pd", "2e", 0.0449, 0.25, 0.3918], ["Pd", "2e", 0.1553, 0.25, 0.6891], ["Pd", "2e", 0.2192, 0.25, 0.9893], ["Pd", "2e", 0.4516, 0.25, 0.5985], ["Pd", "2e", 0.6538, 0.25, 0.2024], ["Pd", "2e", 0.8799, 0.25, 0.8271], ["Au", "2e", 0.342, 0.25, 0.2894], ["Au", "2e", 0.5548, 0.25, 0.9039], ["Au", "2e", 0.7535, 0.25, 0.5093], ["Ga", "2e", 0.9351, 0.25, 0.1227]]}}, "values": {"formation_energy_eV_per_atom": -0.262, "energy_above_hull_meV_per_atom": 7, "cohesive_energy_eV_per_atom": 4.03, "band_gap_eV": 0.0, "states_at_fermi_level_per_eV_per_atom": 0.52, "unenhanced_sommerfeld_coefficient_mJ_per_K2_per_mol_of_atoms": 1.23, "density_g_per_cm3": 13.83, "volume_Å3_per_atom": 15.6, "magnetic_order": "none", "formation_energy_with_spin_orbit_eV_per_atom": -0.265, "band_gap_with_spin_orbit_eV": 0.0, "states_at_fermi_level_with_spin_orbit_per_eV_per_atom": 0.53, "dimensions_of_bonding": 3, "is_polar": false, "nearest_neighbours_Å": {"Pd–Ga": 2.51, "Pd–Pd": 2.71, "Pd–Au": 2.74}, "neighbours": {"Pd1": "1 Ga at 2.51 Å, 7 Pd at 2.72 to 2.99 Å and 4 Au (3 at 2.76 and 1 at 2.78 Å) [cuboctahedron]", "Pd2": "8 Pd at 2.71 to 2.76 Å, 2 Ga at 2.81 Å and 2 Au at 2.87 Å [cuboctahedron]", "Pd3": "3 Ga (2 at 2.58 and 1 at 2.77 Å), 6 Pd at 2.71 to 3.09 Å and 4 Au (1 at 2.81, 2 at 2.92 and 1 at 3.03 Å)", "Pd4": "5 Pd (1 at 2.71, 2 at 2.88 and 2 at 2.93 Å) and 7 Au at 2.76 to 2.85 Å [cuboctahedron]", "Pd5": "1 Ga at 2.54 Å, 6 Pd (2 at 2.74, 2 at 2.93 and 2 at 2.95 Å) and 5 Au at 2.74 to 2.83 Å [cuboctahedron]", "Pd6": "3 Ga (2 at 2.59 and 1 at 2.66 Å), 6 Pd at 2.74 to 3.09 Å and 4 Au (1 at 2.90, 2 at 2.92 and 1 at 2.98 Å)", "Au1": "8 Pd at 2.76 to 2.92 Å and 4 Au (2 at 2.88 and 2 at 2.91 Å) [cuboctahedron]", "Au2": "8 Pd at 2.74 to 3.03 Å and 4 Au (2 at 2.88 and 2 at 2.89 Å) [cuboctahedron]", "Au3": "10 Pd at 2.76 to 2.98 Å and 2 Au at 2.91 Å [cuboctahedron]", "Ga": "10 Pd at 2.51 to 2.81 Å"}, "shortest_distances_of_other_pairs_Å": {"Ga–Ga": 3.28, "Au–Ga": 3.63}, "lowest_mixture_of_other_formulas": [{"formula": "PdAu", "space_group": "I4_1/amd", "share_of_atoms": 0.6, "formation_energy_eV_per_atom": -0.111, "structure_is_from": "our own calculations"}, {"formula": "Pd13Ga5", "space_group": "C2/m", "share_of_atoms": 0.3, "formation_energy_eV_per_atom": -0.558, "structure_is_from": "the Materials Project"}, {"formula": "Pd5Ga", "space_group": "Pnma", "share_of_atoms": 0.1, "formation_energy_eV_per_atom": -0.351, "structure_is_by_analogy": true}], "energy_above_that_mixture_meV_per_atom": 7}, "notes_on_the_results": {"notes": ["The relaxed crystal is itself among the listed phases, one from Alexandria.", "No lower state came from starting with parallel or opposed spins."]}, "run_times": {"relaxation_and_ground_state": ["The learned potential PET-MAD, first guess at the structure, which DFT may not use (20 atoms): 12 s on 4 vCPUs (Intel Xeon).", "r²SCAN single point (20 atoms, 36 k-points, spin-polarised): 51 s on 4 vCPUs (Intel Xeon).", "r²SCAN single point, 14 runs (20 atoms): from 18 s (108 k-points, light settings) to 50 s (108 k-points, spin-polarised, light settings) on 16 vCPUs, summing to 8.3 min.", "r²SCAN relaxation (20 atoms, 120 k-points, 5 steps): 35 s on 16 vCPUs (Intel Xeon).", "r²SCAN single point with band energies (20 atoms, 150 k-points, bands at 222 k-points): 63 s on 16 vCPUs (Intel Xeon).", "r²SCAN single point with density of states (20 atoms, 72 k-points, 576-point k-mesh for the density of states): 36 s on 16 vCPUs (Intel Xeon).", "r²SCAN+SOC single point with density of states (20 atoms, 72 k-points, 576-point k-mesh for the density of states): 2.8 min on 16 vCPUs (Intel Xeon).", "Together these used 3.6 vCPU-hours."]}}